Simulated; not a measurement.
{"formula": "Ba2Cu3P4", "space_group": "Ibam", "property": "Bader charges", "method": {"name": "r²SCAN, with Bader's analysis of the density", "program": "our DFT code", "known_error": "In our tests on over 100 crystals, our DFT code's and VASP's mean charges of an element differed by 0.01 e in the median, and by about 0.3 e at most, in perchlorates, where our DFT code's match a calculation with all the electrons."}, "notes": ["Sites are numbered by element in the order of the structure's list, and are given only where an element's atoms differ by 0.05 e or more.", "A Bader charge is not an oxidation state: in a salt it's usually smaller, and in an alloy it also counts how the atoms share the space.", "Our own script averages the atoms' charges, and gives any maximum of the density on a bond between two like atoms of a non-metal or metalloid to those atoms.", "Electrons between the atoms, as in an electride, count as an atom's unless the density has a maximum there."], "values": {"mean_charges_e": {"Ba": 1.31, "Cu": 0.21, "P": -0.82}, "charges_of_unlike_sites_e": {"P1": -0.71, "P2": -0.92}, "mean_basin_volumes_Å3": {"Ba": 24.6, "Cu": 13.4, "P": 22.3}}, "structure": {"cell": {"a": 9.341, "b": 12.358, "c": 6.193}, "sites": [["Ba", "8j", 0.202, 0.3911, 0], ["Cu", "4a", 0, 0, 0.25], ["Cu", "8g", 0, 0.2187, 0.25], ["P", "8j", 0.1324, 0.1215, 0], ["P", "8j", 0.1329, 0.6613, 0]], "relaxed_in": "r²SCAN", "starting_structure": "a calculated one from the Materials Project"}, "ground_state": {"method": "r²SCAN", "program": "our DFT code", "energy_above_hull_meV_per_atom": 0, "magnetic_order": "none"}, "run_times": {"this_property": ["Our DFT code, r²SCAN single point with Bader charges (18 atoms, 256 k-points): 19 s on 16 vCPUs (AMD EPYC)."]}}